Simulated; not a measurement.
{"formula": "CdGa4As4Se", "space_group": "R3m", "property": "point defect", "of": {"defect": "interstitial H"}, "method": {"name": "HSE06 supercell at one k-point, with the atoms held where r²SCAN left them after a search in PBEsol, and corrected for its size", "program": "VASP 6.6.1, with our DFT code for the band gap and the permittivities, our DFT code for the step to the valence-band top, and pydefect 0.10.1 for the correction", "known_error": "Hydrogen's levels were 0.09 eV from measured ones on average in eight semiconductors. Any check of this hybrid's levels against measurement, here or in the notes, used r²SCAN's step from the supercell's highest filled level to the valence-band top. None was repeated with the hybrid's own step, which is used here. That step is calculated in our DFT code, and is taken to be the same in VASP."}, "notes": ["Charges from +1 to −1 were calculated, in a supercell of 70 atoms whose images lie 10.7 Å apart. There, at one mean-value k-point, away from Γ, VASP relaxed twelve defect structures with PBEsol, and then, with r²SCAN, the best at each charge that the defect held. A relaxation stops, often at its first step in the second functional, once it is predicted to gain under 4 meV more in the first or 8 meV in the second, and that gain is counted. One that runs out of steps may have up to 50 meV left. The size correction (after Kumagai and Oba) uses a static permittivity of 13.3 to 13.4 by axis.", "Only its likeliest places were calculated, so a lower one may have been missed. Only the nearest neighbours are listed, so longer bonds may be left out."], "values": {"host_band_gap_eV": 1.11, "stable_charges": [1, -1], "transition_levels": [{"charges": "+1/-1", "above_valence_band_eV": 0.94, "below_conduction_band_eV": 0.17}]}, "structure": {"cell": {"a": 4.042, "c": 50.452}, "sites": [["Cd", "3a", 0, 0, 0], ["Ga", "3a", 0, 0, 0.1964], ["Ga", "3a", 0, 0, 0.4004], ["Ga", "3a", 0, 0, 0.5941], ["Ga", "3a", 0, 0, 0.7984], ["As", "3a", 0, 0, 0.0513], ["As", "3a", 0, 0, 0.2453], ["As", "3a", 0, 0, 0.4493], ["As", "3a", 0, 0, 0.8473], ["Se", "3a", 0, 0, 0.6422]], "relaxed_in": "r²SCAN", "starting_structure": "a calculated one from the Materials Project"}, "ground_state": {"method": "r²SCAN", "program": "our DFT code", "energy_above_hull_meV_per_atom": 24, "magnetic_order": "none"}, "notes_on_the_results": {"notes": ["VASP then ran HSE06 on three of the defect's structures and on the perfect cell, with the atoms held. Those are the states that were stable in r²SCAN or might become so, and the hybrid hasn't tested any other charge. The valence-band top is the perfect cell's highest level, moved by HSE06's own step from its k-point to the true top, and the gap of 1.1 eV is HSE06's by our DFT code. The step from the perfect cell's highest filled level to the valence-band top is 0.24 eV, by two HSE06 runs in our DFT code on r²SCAN's structures: the perfect supercell at its one k-point, and the crystal's own cell on a k-mesh. Having only one k-point shifts that level, usually downwards through the exact exchange, and counting the step from it cancels that error.", "As the Fermi level rises through the gap, the defect's charge goes from +1 to −1. (+1/−1) lies 0.94 eV above the valence-band top and 0.17 eV below the conduction-band bottom. It takes more than one electron at once (negative U), and there the charge 0 lies 0.17 eV higher by a hydrogen-like estimate.", "Counting from the valence-band top, the study from r²SCAN's energies, in the same gap, has (+1/−1) at 0.86 eV.", "At a charge of +1, it has 1 As at 1.52 Å. At a charge of −1, it has 1 Ga at 1.61 Å, and one Ga atom has moved 0.7 Å towards it.", "The remaining notes are on the crystal's structure and ground state.", "At its size, the gap in r²SCAN is typically 20 to 40% too narrow, by our tests, and can be under half the real one."]}, "run_times": {"this_property": ["Our DFT code, r²SCAN single point (10 atoms, 49 k-points): 10 s on 4 vCPUs (AMD EPYC).", "Our DFT code, HSE06 single point with band energies (10 atoms, 100 k-points, bands at 1 k-point): 60 min on 16 vCPUs (AMD EPYC).", "Our DFT code, r²SCAN single point with band energies (10 atoms, 100 k-points, bands at 4 k-points): 12 s on 4 vCPUs (AMD EPYC).", "Our DFT code, r²SCAN DFPT Γ-point phonons, permittivity and Born charges with their ground state (10 atoms, 196 k-points, further k-points of its own for the field's response): 2.5 min on 16 vCPUs (AMD EPYC).", "pydefect, finite-size charge corrections, 18 runs: 2 to 3 s each on 4 vCPUs (AMD EPYC), summing to 44 s.", "Our DFT code, HSE06 single point of the perfect supercell for the step to the valence-band top (70 atoms, 1 k-point): 22 s on 16 vCPUs (Intel Xeon).", "Our DFT code, HSE06 single point with band edges for the step to the valence-band top (10 atoms, 98 k-points): 14 s on 16 vCPUs (Intel Xeon).", "Its runs, timed or not, include those on the perfect crystal, and the semilocal search for the defect's structures."]}}